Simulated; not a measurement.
{"material": "Au(001) on TiSi₂(010) (C49 structure)", "family": "metal films on silicides and a germanide", "design": {"metal": "Au(001)", "substrate": "C49-TiSi2(010)"}, "interface": "Au(001) on TiSi₂(010) (C49 structure)", "metal_structure": "fcc", "model": "A clean film on a clean face, at 0 K. It is strained to a common cell with at least six of its atoms to a layer, and never to a smaller one or a multiple of that, even where the two lattices match, so it usually meets the face at many different sites. The work of adhesion is the work to part them, or twice the metal's surface energy if that is less. The contact angle follows from it by the Young–Dupré equation.", "method": "r²SCAN+rVV10 with PAW at 450 eV, in the DFT code. The learned potential PET-MAD searched for the face's reconstruction and the film's placing, and DFT relaxed the lowest that it found, with the ceramic's lower half held and the film's outer layers rigid. There is no dipole correction. Each material's crystal and surface energy, and an insulator's band edges, were calculated once beforehand, and aren't among this design's timed runs.", "check_against_measurements": {"summary": "No measurement of wetting was found for these crystals, so the values are unchecked. On insulating oxides and halides, the same method's changes were 0.73 J/m² off, against 0.84 for predicting none.", "properties": {}}, "known_limit": "The work to part is the strained film's, while the metal's surface energy is the unstrained one. The contact angle, the cap on the work of adhesion and any interface energy therefore mix the two, and may be biased where the strain changes the film's area by over 5%, as it does in this cell. The size of that bias wasn't calculated.", "caution": "Some of these results are doubtful; see the notes after them.", "work_of_adhesion_J_per_m2": 2.79, "work_to_part_J_per_m2": 2.79, "work_to_part_before_sides_relax_J_per_m2": 2.98, "work_to_part_by_PET_MAD_J_per_m2": 2.29, "given_back_as_sides_relax_J_per_m2": {"film": 0.1, "ceramic": 0.1}, "contact_angle_degrees": 2, "metal_surface_energy_J_per_m2": 1.39, "ceramic_surface_energy_mean_of_both_faces_J_per_m2": 2.02, "first_layer_above_highest_ceramic_atom_angstrom": 1.66, "first_layer_to_nearest_ceramic_atom": {"Au–Si": {"least_angstrom": 2.45, "mean_angstrom": 2.5, "film_atoms": 8, "film_atoms_near_the_least": 8, "near_means_within_angstrom": 0.35}, "Au–Ti": {"least_angstrom": 2.92, "mean_angstrom": 2.96, "film_atoms": 8, "film_atoms_near_the_least": 8, "near_means_within_angstrom": 0.35}}, "in_the_top_angstrom_of_a_cell_of_the_bare_face": "1 Si and 1 Ti", "area_angstrom2": 62.7, "film_principal_strains": [-0.0286, -0.0398], "angle_as_laid_between_film_shortest_in_plane_bond_and_face_shortest_repeat_degrees": 18.6, "k_mesh": [3, 3, 1], "crystals": ["TiSi₂ is indexed in Cmcm, with a = 3.521 Å, b = 13.469 Å, c = 3.562 Å, as DFT relaxed it. It started from the Materials Project's entry mp-1077503, which PET-MAD relaxed first."], "structure_relaxed_by_PET_MAD": {"cell_angstrom": [[-7.043, 3.562, 0.0], [-3.521, -7.125, 0.0], [0.0, 0.0, 31.387]], "elements": ["Si", "Si", "Si", "Si", "Si", "Ti", "Ti", "Ti", "Ti", "Ti", "Si", "Si", "Si", "Si", "Si", "Si", "Si", "Si", "Si", "Si", "Ti", "Ti", "Ti", "Ti", "Ti", "Si", "Si", "Si", "Si", "Si", "Si", "Si", "Si", "Si", "Si", "Ti", "Ti", "Ti", "Ti", "Ti", "Si", "Si", "Si", "Si", "Si", "Si", "Si", "Si", "Si", "Si", "Ti", "Ti", "Ti", "Ti", "Ti", "Si", "Si", "Si", "Si", "Si", "Au", "Au", "Au", "Au", "Au", "Au", "Au", "Au", "Au", "Au", "Au", "Au", "Au", "Au", "Au", "Au", "Au", "Au", "Au", "Au", "Au", "Au", "Au", "Au", "Au", "Au", "Au", "Au", "Au", "Au", "Au", "Au"], "positions_angstrom": [[-7.048, -2.677, 5.5], [-7.048, 0.886, 5.5], [-3.527, -2.677, 5.5], [-3.527, 0.886, 5.5], [-3.527, -6.239, 5.5], [-5.286, -0.895, 5.985], [-5.286, 2.667, 5.985], [-1.765, -0.895, 5.985], [-5.286, -4.457, 5.985], [-8.808, -0.895, 5.985], [-5.285, -2.674, 7.952], [-5.285, 0.888, 7.952], [-1.764, -2.674, 7.952], [-1.764, 0.888, 7.952], [-8.806, -2.674, 7.952], [-7.046, -0.893, 7.958], [-7.046, 2.67, 7.958], [-3.524, -0.893, 7.958], [-7.046, -4.455, 7.958], [-3.524, -4.455, 7.958], [-7.044, -2.673, 9.954], [-7.044, 0.89, 9.954], [-3.522, -2.673, 9.954], [-3.522, 0.89, 9.954], [-3.522, -6.235, 9.954], [-5.282, -0.891, 10.545], [-5.282, 2.672, 10.545], [-1.761, -0.891, 10.545], [-5.282, -4.453, 10.545], [-8.804, -0.891, 10.545], [-5.281, -2.672, 12.132], [-5.28, 0.89, 12.13], [-1.757, -2.673, 12.133], [-1.761, 0.89, 12.133], [-8.801, -2.674, 12.132], [-7.036, -0.891, 12.743], [-7.039, 2.667, 12.744], [-3.519, -0.888, 12.744], [-7.044, -4.454, 12.744], [-3.519, -4.454, 12.717], [-7.039, -2.67, 14.728], [-7.037, 0.888, 14.737], [-3.507, -2.677, 14.712], [-3.521, 0.895, 14.736], [-3.529, -6.227, 14.711], [-5.276, -0.887, 14.757], [-5.285, 2.672, 14.756], [-1.759, -0.889, 14.749], [-5.274, -4.44, 14.727], [-8.807, -0.901, 14.726], [-5.205, -2.674, 16.701], [-5.28, 0.888, 16.784], [-1.754, -2.751, 16.692], [-1.76, 0.967, 16.694], [-8.874, -2.672, 16.698], [-7.043, -0.965, 17.269], [-7.114, 2.679, 17.278], [-3.441, -0.898, 17.268], [-7.035, -4.382, 17.257], [-3.516, -4.458, 17.709], [-10.133, 1.117, 19.268], [-7.262, 1.215, 19.234], [-10.985, -2.903, 19.28], [-8.561, -1.336, 19.285], [-5.607, -1.12, 19.251], [-10.336, 4.116, 19.236], [-8.47, -4.241, 19.237], [-12.557, -0.458, 19.283], [-11.425, 1.764, 21.716], [-8.789, 2.652, 21.38], [-13.182, -1.801, 21.712], [-10.537, -0.908, 21.497], [-7.89, -0.016, 21.71], [-5.255, 0.874, 21.457], [-9.67, -3.59, 21.716], [-7.029, -2.692, 21.401], [-9.653, 0.868, 23.837], [-7.012, 1.759, 23.837], [-11.414, -2.694, 23.837], [-8.773, -1.804, 23.837], [-6.132, -0.913, 23.837], [-10.533, 3.54, 23.837], [-7.892, -4.475, 23.837], [-12.294, -0.022, 23.837], [-11.414, 1.759, 25.887], [-8.773, 2.65, 25.887], [-13.174, -1.804, 25.887], [-10.533, -0.913, 25.887], [-7.892, -0.022, 25.887], [-5.251, 0.868, 25.887], [-9.653, -3.585, 25.887], [-7.012, -2.694, 25.887]]}, "structure_relaxed_by_DFT": {"cell_angstrom": [[-7.043, 3.562, 0.0], [-3.521, -7.125, 0.0], [0.0, 0.0, 31.387]], "elements": ["Si", "Si", "Si", "Si", "Si", "Ti", "Ti", "Ti", "Ti", "Ti", "Si", "Si", "Si", "Si", "Si", "Si", "Si", "Si", "Si", "Si", "Ti", "Ti", "Ti", "Ti", "Ti", "Si", "Si", "Si", "Si", "Si", "Si", "Si", "Si", "Si", "Si", "Ti", "Ti", "Ti", "Ti", "Ti", "Si", "Si", "Si", "Si", "Si", "Si", "Si", "Si", "Si", "Si", "Ti", "Ti", "Ti", "Ti", "Ti", "Si", "Si", "Si", "Si", "Si", "Au", "Au", "Au", "Au", "Au", "Au", "Au", "Au", "Au", "Au", "Au", "Au", "Au", "Au", "Au", "Au", "Au", "Au", "Au", "Au", "Au", "Au", "Au", "Au", "Au", "Au", "Au", "Au", "Au", "Au", "Au", "Au"], "positions_angstrom": [[-7.048, -2.677, 5.5], [-7.048, 0.886, 5.5], [-3.527, -2.677, 5.5], [-3.527, 0.886, 5.5], [-3.527, -6.239, 5.5], [-5.286, -0.895, 5.985], [-5.286, 2.667, 5.985], [-1.765, -0.895, 5.985], [-5.286, -4.457, 5.985], [-8.808, -0.895, 5.985], [-5.285, -2.674, 7.952], [-5.285, 0.888, 7.952], [-1.764, -2.674, 7.952], [-1.764, 0.888, 7.952], [-8.806, -2.674, 7.952], [-7.046, -0.893, 7.958], [-7.046, 2.67, 7.958], [-3.524, -0.893, 7.958], [-7.046, -4.455, 7.958], [-3.524, -4.455, 7.958], [-7.044, -2.673, 9.954], [-7.044, 0.89, 9.954], [-3.522, -2.673, 9.954], [-3.522, 0.89, 9.954], [-3.522, -6.235, 9.954], [-5.282, -0.891, 10.545], [-5.282, 2.672, 10.545], [-1.761, -0.891, 10.545], [-5.282, -4.453, 10.545], [-8.804, -0.891, 10.545], [-5.286, -2.672, 12.135], [-5.282, 0.89, 12.126], [-1.76, -2.671, 12.136], [-1.762, 0.888, 12.136], [-8.8, -2.673, 12.135], [-7.04, -0.888, 12.708], [-7.039, 2.668, 12.709], [-3.525, -0.889, 12.708], [-7.046, -4.458, 12.709], [-3.522, -4.454, 12.691], [-7.042, -2.674, 14.72], [-7.038, 0.89, 14.729], [-3.515, -2.679, 14.719], [-3.523, 0.886, 14.73], [-3.526, -6.232, 14.72], [-5.282, -0.891, 14.734], [-5.28, 2.667, 14.734], [-1.759, -0.893, 14.72], [-5.276, -4.451, 14.722], [-8.808, -0.898, 14.721], [-5.243, -2.667, 16.653], [-5.281, 0.886, 16.749], [-1.748, -2.713, 16.648], [-1.771, 0.926, 16.65], [-8.84, -2.682, 16.654], [-7.056, -0.949, 17.246], [-7.101, 2.685, 17.258], [-3.46, -0.913, 17.258], [-7.026, -4.402, 17.237], [-3.517, -4.458, 17.558], [-10.129, 1.09, 19.235], [-7.263, 1.189, 19.19], [-10.991, -2.892, 19.239], [-8.575, -1.342, 19.25], [-5.594, -1.146, 19.208], [-10.334, 4.131, 19.196], [-8.484, -4.221, 19.201], [-12.545, -0.465, 19.24], [-11.427, 1.777, 21.651], [-8.788, 2.657, 21.274], [-13.191, -1.8, 21.648], [-10.549, -0.9, 21.423], [-7.902, -0.009, 21.649], [-5.268, 0.881, 21.321], [-9.673, -3.581, 21.65], [-7.028, -2.686, 21.31], [-9.665, 0.876, 23.714], [-7.024, 1.767, 23.714], [-11.425, -2.686, 23.714], [-8.784, -1.795, 23.714], [-6.143, -0.905, 23.714], [-10.545, 3.548, 23.714], [-7.904, -4.467, 23.714], [-12.306, -0.014, 23.714], [-11.425, 1.767, 25.764], [-8.784, 2.658, 25.764], [-13.186, -1.795, 25.764], [-10.545, -0.905, 25.764], [-7.904, -0.014, 25.764], [-5.263, 0.876, 25.764], [-9.665, -3.577, 25.764], [-7.024, -2.686, 25.764]]}, "notes_on_the_results": {"warnings": ["The first layer's atoms have moved sideways against one another by 0.6 Å in rms, so that layer has turned or rearranged under the rest of the film, and the results are for that structure. In PET-MAD this placing takes 2.29 J/m² to part, against a median of 2.29 for all 16.", "The ceramic's top, from which the height is taken, is at its highest Si, and 0.40 Å above the bare face's. Of the atoms in its outer 1 Å, 3 of 5 Si have risen by 0.10 to 0.40 Å. The rest have kept their heights within 0.1 Å.", "Relaxed from where they part, the two sides would give 2.86 J/m². The work to part is less, since a side lies lower when it's relaxed as it was first made."]}, "run_times": ["search of a film's placings with PET-MAD (92 atoms): 82 s on 16 vCPUs (AMD EPYC).", "r²SCAN+rVV10 relaxation of a slab, 5 runs (32 to 92 atoms): 43 to 211 s each on 16 vCPUs (AMD EPYC, Intel Xeon)."]}